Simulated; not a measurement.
{"material": "amorphous Ge₃₇Se₄₉Te₁₄", "family": "infrared chalcogenide glasses", "design": {"base": "Se", "second": "Ge", "second_percent": 37, "third": "Te", "third_percent": 14, "fourth": null, "fourth_percent": 0}, "nominal_atomic_percent": {"Ge": 37.0, "Se": 49.0, "Te": 14.0}, "method": "One cell of this glass, which learned potentials quenched from the melt and DFT then relaxed. One cell's values scatter about the glass's. The melts were cooled under a load, which was chosen to bring six trial glasses near their measured densities. So fast a quench leaves more disorder than a real glass has, and the composition may really crystallise or unmix. VASP then calculated the cells in r²SCAN+rVV10 at one k-point, without spin. A cell counts as relaxed if no force is over 0.15 eV/Å. A learned potential proposes how the ions follow a strain or a field, and directions in which it slides are pinned. That can leave one cell's modulus a fifth too high. The moduli are Voigt's averages, an upper bound. Neighbours are counted within 0.4 Å of the sum of their covalent radii but not across four-membered rings, and their means are over the atoms. The mean bond length averages each kind of bond's median. The formation energy is from the elements' crystals and molecules, whose runs had their own cutoff and k-meshes, with no correction. The electrons' responses are plain r²SCAN's. The spectrum is of independent electrons on a finer mesh, with the empty bands raised by HSE06's shift. Tauc's line is fitted where α is 100,000 to 400,000 per cm. The index is at 1550 nm, from that spectrum alone. The index leaves out the defects' absorption, below the Tauc gap or under 0.25 eV in r²SCAN. A nearly gapless cell's index can be a fifth from the others'.", "check_against_measurements": {"summary": "Against measurements on chalcogenide films and glasses, this method's mean error, and its root-mean-square error in a change, were: density 3% low and 4% (32 cases, and 1 with no value); Young's modulus 14% low and 20% (32 cases); index 7% high and 11% (18 cases); dielectric constant κ 4% high and 24% (8 cases, and 2 with no value); Tauc gap 22% low and 29% (27 cases). Over amorphous materials of all sorts, they were 1% high and 2% for 50 bond lengths, and 1% high and 13% for 53 coordination numbers. Between like materials the Tauc gap did no better than predicting no change. There were too few cases to judge dielectric constant κ. No formation energy or thermal conductivity was compared.", "properties": {"density": {"bar": "met", "least_change_taken_as_resolved": "10%"}, "Young's modulus": {"bar": "missed, with an error in a change of 20%, against a bar of 13% and 44% for predicting no change", "least_change_taken_as_resolved": "22%"}, "refractive index": {"bar": "missed, with an error in a change of 11%, against a bar of 3.5% and 22% for predicting no change", "least_change_taken_as_resolved": "13%"}, "mean bond length": {"bar": "missed, with an error in a change of 2.7% among films, against a bar of 2% and 22% for predicting no change", "least_change_taken_as_resolved": "4%"}, "mean coordination number": {"bar": "missed, with an error in a change of 13% (15% among films), against a bar of 10% and 69% for predicting no change", "least_change_taken_as_resolved": "17%"}}, "failed": {"Tauc gap, between like materials": "an error in a change of 29%, against a bar of 9% and 24% for predicting no change"}}, "atoms_in_the_cell": {"Ge": 37, "Se": 49, "Te": 14}, "density_g_per_cm3": 4.454, "youngs_modulus_gpa": 17.786, "mean_coordination": 2.72, "mean_bond_length_angstrom": 2.437, "formation_energy_ev_per_atom": -0.151, "static_dielectric_constant": 10.003, "refractive_index": 2.737, "tauc_gap_ev": 1.305, "bulk_modulus_gpa": 14.331, "shear_modulus_gpa": 6.877, "electronic_dielectric_constant": 7.04, "hse06_gap_between_levels_at_gamma_ev": 1.48, "failures": [], "structure_from_the_learned_potential": {"cubic_cell_side_angstrom": 14.52, "positions_angstrom": {"Ge": [[0.03, 6.194, 8.393], [1.693, 13.842, 9.69], [7.625, 1.216, 9.822], [5.002, 13.647, 4.877], [9.73, 1.975, 8.796], [0.746, 14.291, 1.006], [13.742, 6.754, 4.497], [12.917, 9.008, 10.497], [11.484, 4.401, 2.95], [12.406, 9.408, 6.94], [0.852, 0.033, 6.388], [9.515, 6.408, 10.92], [8.235, 12.481, 3.632], [10.613, 11.33, 12.693], [6.433, 4.958, 11.319], [9.789, 2.225, 12.189], [13.386, 11.358, 9.811], [2.703, 4.719, 13.037], [9.543, 1.667, 1.238], [6.479, 6.225, 4.287], [10.764, 12.262, 0.593], [5.167, 9.666, 4.991], [3.869, 7.58, 14.495], [14.052, 5.738, 0.766], [3.05, 6.596, 5.492], [11.311, 10.804, 3.784], [2.953, 13.598, 12.98], [8.317, 13.793, 6.894], [4.478, 10.303, 12.822], [7.429, 9.34, 12.419], [8.171, 4.846, 2.147], [3.285, 0.601, 3.927], [12.983, 13.526, 3.537], [3.851, 12.705, 6.868], [7.299, 4.789, 7.793], [3.645, 1.792, 0.606], [14.028, 5.509, 11.473]], "Se": [[12.628, 5.73, 13.369], [10.822, 13.057, 4.46], [6.247, 10.062, 14.395], [13.567, 3.77, 2.012], [4.755, 4.955, 5.246], [14.388, 8.583, 5.907], [2.527, 9.547, 13.835], [10.749, 9.086, 5.289], [10.496, 2.23, 3.386], [10.247, 5.745, 1.447], [4.232, 2.443, 2.786], [0.973, 12.633, 13.861], [4.544, 14.208, 0.108], [1.224, 11.562, 10.175], [8.213, 4.634, 4.523], [8.656, 11.006, 11.317], [2.534, 1.652, 5.918], [1.868, 13.48, 2.912], [13.66, 0.778, 4.958], [8.414, 11.608, 6.124], [12.881, 4.768, 9.631], [12.962, 0.033, 1.407], [2.21, 0.774, 11.512], [14.478, 0.45, 8.549], [0.946, 3.676, 11.869], [13.648, 11.233, 3.407], [1.958, 5.687, 0.614], [1.306, 1.943, 0.351], [5.51, 9.167, 10.977], [6.436, 6.43, 1.912], [12.742, 11.663, 7.52], [11.771, 5.496, 5.061], [7.07, 8.274, 5.338], [7.542, 2.899, 0.966], [7.3, 6.583, 9.619], [11.554, 8.12, 8.752], [4.329, 12.291, 11.609], [9.689, 4.186, 8.087], [3.851, 14.122, 8.751], [1.611, 12.309, 6.178], [10.41, 0.394, 7.162], [7.125, 13.608, 8.916], [11.375, 1.853, 10.505], [8.83, 4.403, 12.348], [7.99, 0.677, 12.105], [8.38, 7.313, 13.041], [4.551, 3.334, 13.592], [0.443, 7.656, 10.684], [11.182, 2.109, 14.092]], "Te": [[9.546, 10.216, 1.975], [5.778, 2.968, 9.357], [3.236, 7.326, 7.993], [13.573, 7.885, 2.129], [11.947, 9.076, 12.862], [11.944, 13.005, 11.166], [3.22, 8.504, 3.751], [3.897, 6.64, 11.864], [8.557, 13.821, 0.844], [4.804, 10.394, 7.455], [7.082, 0.654, 4.998], [5.42, 11.647, 3.25], [1.104, 5.035, 4.829], [2.37, 4.861, 8.807]]}}, "structure_relaxed_by_dft": {"cubic_cell_side_angstrom": 14.598, "positions_angstrom": {"Ge": [[14.562, 6.223, 8.435], [1.686, 13.871, 9.692], [7.661, 1.316, 9.894], [5.083, 13.689, 4.874], [9.783, 2.024, 8.868], [0.781, 14.341, 1.02], [13.78, 6.77, 4.454], [12.969, 9.042, 10.547], [11.516, 4.427, 2.971], [12.444, 9.407, 6.968], [0.918, 0.002, 6.36], [9.612, 6.571, 11.229], [8.306, 12.567, 3.693], [10.652, 11.36, 12.708], [6.475, 5.015, 11.444], [9.87, 2.3, 12.295], [13.449, 11.381, 9.828], [2.627, 4.764, 12.994], [9.598, 1.679, 1.24], [6.423, 6.123, 4.403], [10.758, 12.361, 0.514], [5.251, 9.626, 5.06], [3.885, 7.464, 14.492], [14.049, 5.827, 0.711], [3.014, 6.602, 5.572], [11.395, 10.897, 3.854], [2.935, 13.664, 12.991], [8.387, 13.893, 6.963], [4.643, 10.437, 13.036], [7.578, 9.451, 12.528], [8.151, 4.824, 2.215], [3.366, 0.572, 3.893], [13.055, 13.598, 3.561], [3.905, 12.766, 6.873], [7.399, 4.997, 7.892], [3.633, 1.828, 0.53], [13.969, 5.523, 11.517]], "Se": [[12.58, 5.749, 13.425], [10.927, 13.17, 4.542], [6.581, 10.556, 14.424], [13.629, 3.874, 2.015], [4.697, 4.908, 5.443], [14.416, 8.58, 5.886], [2.764, 9.644, 14.173], [10.787, 9.142, 5.303], [10.549, 2.259, 3.403], [10.214, 5.779, 1.512], [4.251, 2.438, 2.727], [1.008, 12.661, 13.966], [4.584, 14.353, 14.556], [1.204, 11.595, 10.207], [8.183, 4.541, 4.585], [8.87, 10.837, 11.155], [2.609, 1.618, 5.904], [2.03, 13.503, 2.836], [13.891, 0.799, 4.852], [8.496, 11.703, 6.199], [12.82, 4.815, 9.672], [13.056, 14.567, 1.398], [2.116, 0.74, 11.527], [14.583, 0.426, 8.507], [0.805, 3.687, 11.965], [13.754, 11.32, 3.527], [1.907, 5.731, 0.541], [1.289, 1.917, 0.298], [5.581, 9.193, 11.213], [6.328, 6.336, 2.022], [12.867, 11.661, 7.518], [11.85, 5.493, 5.103], [7.082, 8.156, 5.474], [7.574, 2.89, 0.984], [7.437, 6.688, 9.806], [11.559, 8.177, 8.804], [4.269, 12.289, 11.64], [9.739, 4.183, 7.995], [3.859, 14.157, 8.787], [1.66, 12.349, 6.191], [10.478, 0.405, 7.271], [7.184, 13.764, 8.99], [11.423, 1.861, 10.597], [8.904, 4.461, 12.485], [8.001, 0.816, 12.209], [8.402, 7.417, 13.311], [4.508, 3.443, 13.633], [0.382, 7.636, 10.739], [11.26, 2.14, 14.201]], "Te": [[9.611, 10.352, 2.022], [5.875, 3.12, 9.297], [3.147, 7.34, 8.073], [13.552, 7.948, 2.103], [12.059, 9.166, 12.949], [11.986, 13.03, 11.168], [3.324, 8.474, 3.789], [3.843, 6.707, 11.809], [8.558, 13.929, 0.808], [4.808, 10.433, 7.483], [7.166, 0.644, 5.034], [5.542, 11.609, 3.309], [1.142, 5.084, 4.631], [2.273, 4.817, 8.747]]}}, "run_times": ["melt and quench on a learned NEP in LAMMPS, and an anneal on PET-MAD-S 1.6, 6 runs (100 atoms): 724 to 750 s each on 4 vCPUs (Intel Xeon).", "r²SCAN+rVV10 relaxation in VASP, 6 runs (100 atoms): 567 to 2,124 s each on 16 vCPUs (AMD EPYC, Intel Xeon).", "r²SCAN response to a field in VASP, 4 runs (100 atoms): 1,152 to 2,953 s each on 16 vCPUs (AMD EPYC, Intel Xeon).", "r²SCAN+rVV10 force constants in VASP, 4 runs (100 atoms): 551 to 948 s each on 16 vCPUs (AMD EPYC, Intel Xeon).", "r²SCAN+rVV10 elastic constants in VASP, 6 runs (100 atoms): 858 to 1,275 s each on 16 vCPUs (AMD EPYC, Intel Xeon).", "HSE06 levels in VASP, 4 runs (100 atoms): 201 to 337 s each on 16 vCPUs (AMD EPYC, Intel Xeon).", "r²SCAN optical spectrum in VASP, 4 runs (100 atoms): 471 to 661 s each on 16 vCPUs (AMD EPYC, Intel Xeon)."]}